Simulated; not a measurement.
{"formula": "C12H10CrO3S", "space_group": "P2_1", "property": "refractive index and optical absorption", "method": {"name": "r²SCAN+rVV10 by independent particles, moved to HSE06's gap, without excitons, local fields, phonons or spin–orbit coupling", "program": "dft", "known_error": "In our tests on three crystals of molecules or rare-gas atoms the refractive index was 6 to 9% too high, partly because their relaxed cells are denser than the measured ones."}, "notes": ["The onsets rest on HSE06's gap, which is too narrow in such crystals, and leave out excitons, which lower a real edge and so take back much of that error, or reverse it. In our two tests, that gap lay 0.3 and 0.4 eV above the measured edge of absorption.", "Coordinates of k are in the reciprocal axes of the conventional cell.", "The remaining notes are on the crystal's structure and ground state.", "In a crystal of molecules, the gap in r²SCAN+rVV10 was typically 35 to 45% narrower than by G₀W₀ in our tests."], "values": {"refractive_index_at_long_wavelengths": 1.88, "electronic_permittivity": 3.54, "refractive_index_at_589_nm": 1.95, "refractive_index_at_589_nm_by_polarisation": {"at 15° from c": 1.91, "along b": 1.93, "at 17° from a": 2.0}, "birefringence_at_long_wavelengths": 0.045, "birefringence_at_589_nm": 0.082, "abbe_number": 19, "onset_of_direct_absorption_at_1_per_μm_eV": 4.12, "onset_above_band_gap_eV": 0.01, "onset_of_direct_absorption_at_10_per_μm_eV": 4.18, "direct_absorption_at_589_nm_per_μm": 0, "efficiency_of_an_ideal_solar_cell_0.5_μm_thick_by_direct_absorption_percent": 0.0}, "structure": {"cell": {"a": 6.447, "b": 8.739, "c": 10.038, "beta": 92.66}, "sites": [["Cr", "2a", 0.0385, -0.0014, 0.2395], ["H", "2a", 0.08, 0.2644, 0.5131], ["H", "2a", 0.1888, 0.3504, 0.0991], ["H", "2a", 0.2247, 0.967, 0.5201], ["H", "2a", 0.3033, 0.7516, 0.3669], ["H", "2a", 0.3586, 0.0703, 0.0421], ["H", "2a", 0.3748, 0.8038, 0.1303], ["H", "2a", 0.3452, 0.3143, 0.5076], ["H", "2a", 0.4109, 0.8896, 0.7256], ["H", "2a", 0.4204, 0.8434, 0.8967], ["H", "2a", 0.4874, 0.5239, 0.1569], ["C", "2a", 0.0965, 0.5791, 0.9062], ["C", "2a", 0.1094, 0.3232, 0.7922], ["C", "2a", 0.1638, 0.5785, 0.6617], ["C", "2a", 0.2074, 0.2808, 0.4467], ["C", "2a", 0.2527, 0.1411, 0.3671], ["C", "2a", 0.26, 0.9895, 0.4174], ["C", "2a", 0.2804, 0.3357, 0.1924], ["C", "2a", 0.2903, 0.1704, 0.2328], ["C", "2a", 0.3057, 0.8687, 0.3314], ["C", "2a", 0.3369, 0.0482, 0.1467], ["C", "2a", 0.3465, 0.8982, 0.1964], ["C", "2a", 0.4972, 0.4027, 0.1811], ["O", "2a", 0.1848, 0.6321, 0.9987], ["O", "2a", 0.2077, 0.2144, 0.8152], ["O", "2a", 0.2841, 0.6383, 0.5966], ["S", "2a", 0.1359, 0.428, 0.324]], "relaxed_in": "r²SCAN+rVV10", "starting_structure": "a measured one from the Crystallography Open Database"}, "ground_state": {"method": "r²SCAN+rVV10", "program": "dft", "energy_above_hull_meV_per_atom": 277, "magnetic_order": "none"}, "notes_on_the_results": {"notes": ["Every transition is moved up by 0.85 eV, which makes the least direct gap 4.12 eV, as in HSE06. That is also its band gap, to within 0.02 eV.", "The transition across r²SCAN+rVV10's least direct gap, at the zone-boundary point k = (0.5, 0, 0), is weak: its Kane energy 2|p|²/m is 0.14 eV, as a mean over polarisations. The first transition at that point whose mean Kane energy is 1 eV or more lies 0.26 eV higher. But absorption is strong just above that gap, so the transition across the least direct gap doesn't describe the edge.", "Some polarisation reaches 1 per μm at 4.12 eV, and at 4.20 eV all of them do, a spread of 0.08 eV. The first polarisation lies along a and the last at 5° from c, 82° apart.", "Up to 11 eV, the mean ε₂, smoothed by 0.1 eV, has 7 peaks, of which the lowest in energy and the most prominent are 4.6 at 4.4 eV, 3.0 at 5.0 eV, 5.0 at 6.0 eV and 3.9 at 7.2 eV."]}, "run_times": {"this_property": ["HSE06 single point with band energies (54 atoms, 12 k-points, bands at 6 k-points): 27 s on 16 vCPUs (AMD EPYC).", "r²SCAN+rVV10 single point with independent-particle optics (54 atoms, 36 k-points, 18-point k-mesh for the optics, 240 bands, k·p interpolation between the k-points): 27 s on 16 vCPUs (AMD EPYC).", "r²SCAN+rVV10 single point with independent-particle optics (54 atoms, 36 k-points, 1 k-point for the optics, 87 empty bands): 30 s on 16 vCPUs (AMD EPYC).", "Together these used 22 vCPU-minutes."]}}